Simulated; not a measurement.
{"formula": "CaLaGa3S7", "space_group": "P2_1", "property": "spin–orbit splittings at the band edges", "method": {"name": "r²SCAN with spin–orbit coupling", "program": "dft", "known_error": "In our tests on 11 semiconductors with no atom heavier than tellurium, r²SCAN's split-off energies were typically 5% under the measured ones (in Carrier and Wei, arXiv:cond-mat/0403409), while its gaps are usually too narrow, and its spin splittings have had only one test against measurement (Sakano et al., arXiv:1205.3005)."}, "notes": ["The bands, and so the gap, were made self-consistent with spin–orbit coupling, with no atom moved.", "The remaining notes are on the crystal's structure and ground state.", "The gap in r²SCAN is typically 20 to 30% too narrow, by our tests."], "structure": {"cell": {"a": 6.238, "b": 9.572, "c": 9.63, "beta": 88.98}, "sites": [["Ca", "2a", 0.0386, 0, 0.4218], ["La", "2a", -0.0022, 0.2984, 0.1021], ["Ga", "2a", 0.4534, 0.4969, 0.8986], ["Ga", "2a", 0.4632, 0.7924, 0.5996], ["Ga", "2a", 0.5077, 0.1473, 0.7578], ["S", "2a", 0.184, 0.292, 0.3908], ["S", "2a", 0.1927, 0.0032, 0.1079], ["S", "2a", 0.276, 0.9823, 0.683], ["S", "2a", 0.2497, 0.5739, 0.0856], ["S", "2a", 0.2729, 0.2959, 0.8565], ["S", "2a", 0.2773, 0.7439, 0.4042], ["S", "2a", 0.2954, 0.623, 0.7284]], "relaxed_in": "r²SCAN", "starting_structure": "a calculated one from the Materials Project"}, "values": {"r²SCAN_gap_without_the_coupling_eV": 2.7, "r²SCAN_gap_with_the_coupling_eV": 2.69, "valence_top_at": "Γ", "conduction_bottom_at": "Γ", "valence_spin_splitting_meV": 0, "valence_spin_splitting_coefficient_α_eV_Å": 0.08, "conduction_spin_splitting_meV": 0, "conduction_spin_splitting_coefficient_α_eV_Å": "under 0.05"}, "ground_state": {"method": "r²SCAN", "program": "dft", "energy_above_hull_meV_per_atom": 13, "magnetic_order": "none"}, "notes_on_the_results": {"notes": ["Without the coupling, neither edge is a threefold level that lies clear of the other bands, so no split-off energy is given.", "Spins at the valence edge: the band's two branches lie within 1 meV of each other. Near Γ they part by 2αk, with a linear coefficient α of 0.08 eV Å along [2 0 −1] and next to nothing across it. The spins keep mostly to one axis, roughly along [1 0 0]. Their component along it makes up 98% of their squared length, with each direction of k weighted by its splitting squared. But the spin–orbit field that splits the branches keeps less to one axis than the spins do, since they follow it more fully along some axes than along others. The field's share, which is the largest α² over the sum of α² along α's three principal axes, is 95%, and counts as the overall share. Rashba's pattern makes up 21% of the spins' squared length, with the same weights.", "Spins at the conduction edge: the band's two branches lie within 1 meV of each other. Near Γ they have no splitting that is linear in k, or one with a coefficient under 0.05 eV Å. The fit gives about 0.011, which is too small to be resolved here."]}, "run_times": {"this_property": ["r²SCAN+SOC single point with band energies (24 atoms, 16 k-points, with a search for the band edges over many further k-points): 2.9 min on 16 vCPUs (AMD EPYC)."]}}